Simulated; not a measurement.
{"formula": "Cu2SnSe2S", "space_group": "Cmc2_1", "property": "dielectric response", "method": {"name": "r²SCAN perturbation theory, at 0 K", "program": "dft", "known_error": "In our tests against measurements, in r²SCAN, electronic permittivities were typically 5% off (81 crystals)."}, "notes": ["HSE06, or a U, can also open a gap in a crystal that is really a metal, and an insulator's response then doesn't apply to it.", "The remaining notes are on the crystal's structure and ground state.", "The ground state's two gaps alone don't show whether spin–orbit coupling has inverted the bands.", "r²SCAN puts Cu's and Ag's filled d levels too high, so such a compound's gap is typically 0.6 to 1.1 eV too narrow, and can close."], "structure": {"cell": {"a": 11.882, "b": 6.837, "c": 6.547}, "sites": [["Cu", "8b", 0.159, 0.1734, 0], ["Sn", "4a", 0, 0.3231, 0.5046], ["Se", "8b", 0.1769, 0.1563, 0.6335], ["S", "4a", 0, 0.3218, 0.115]], "relaxed_in": "r²SCAN", "starting_structure": "a calculated one from the Alexandria database"}, "values": {"static_permittivity": null, "electronic_permittivity": null, "ionic_permittivity": null, "refractive_index": null, "principal_refractive_indices": null, "birefringence": null, "reflectance_below_the_gap": null, "electronic_polarisability_Å3_per_formula_unit": null, "static_permittivity_tensor": null, "electronic_permittivity_tensor": null, "born_charges_e": null, "infrared_active_frequencies_cm-1": null, "permittivity_that_each_adds": null, "other_optical_frequencies_cm-1": null, "highest_polar_longitudinal_frequency_cm-1": null}, "ground_state": {"method": "r²SCAN", "program": "dft", "energy_above_hull_meV_per_atom": 40, "magnetic_order": "none"}, "notes_on_the_results": {"notes": ["No permittivity is given. In r²SCAN the crystal has no gap, so it screens a steady field completely.", "The crystal has no gap in r²SCAN, and a separate run found one of 0.44 eV in HSE06. Band gap in HSE06, with spin–orbit coupling: 0.43 eV, against 0.44 eV without it."]}}